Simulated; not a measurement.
{"formula": "Mg2Pd2Si", "space_group": "C2/c", "property": "electric field gradients and quadrupole couplings", "method": {"name": "r²SCAN", "program": "our DFT code", "known_error": "In our tests on 74 crystals, 83 quadrupole couplings of various elements lay typically 10% from the measured ones, and within 25% four times in five, though small ones can be far off."}, "notes": ["The gradients are for atoms at rest. Vzz is the tensor's principal value of largest size. A coupling is the size of eQVzz/h, for the isotope's tabulated quadrupole moment Q (Stone, IAEA, INDC(NDS)-0833, 2021).", "The gradient at Pd is what is left of large parts that cancel. In our repeats of gradients over 0.3 × 10²¹ V/m² that passed our other checks, our DFT code's and VASP's sizes differed by over a quarter at 3 of 36 sites of Pd and 12 of 55 of Pt."], "caution": "Some of these results are doubtful; see the notes after them.", "structure": {"cell": {"a": 9.512, "b": 5.349, "c": 6.806, "beta": 104.72}, "sites": [["Mg", "8f", 0.1537, 0.1172, 0.1496], ["Pd", "8f", 0.1237, 0.3742, 0.4898], ["Si", "4e", 0, 0.6815, 0.25]], "relaxed_in": "r²SCAN", "starting_structure": "a calculated one from the Alexandria database"}, "values": {"sites": {"Mg": {"Vzz_1e21_V_per_m2": 1.13, "asymmetry": 0.95, "Vzz_axis": "at 69° to its shortest bond (to Pd)", "isotope": "25Mg", "quadrupole_coupling_size_MHz": 5.41, "highest_NQR_line_MHz": 1.44}, "Pd": {"Vzz_1e21_V_per_m2": -11.5, "asymmetry": 0.42, "isotope": "105Pd", "quadrupole_coupling_size_MHz": 183, "highest_NQR_line_MHz": 53.1}, "Si": {"Vzz_1e21_V_per_m2": -3.22, "asymmetry": 0.33}}}, "ground_state": {"method": "r²SCAN", "program": "our DFT code", "energy_above_hull_meV_per_atom": 32, "magnetic_order": "none"}, "notes_on_the_results": {"notes": ["At Pd and Si, a coarser mesh of k-points may change the gradient by up to a quarter, or by 0.04 × 10²¹ V/m² where it is small.", "Where the asymmetry is near 1, Vzz's sign and axis say little."]}, "run_times": {"this_property": ["Our DFT code, r²SCAN single point with electric field gradients, 2 runs (10 atoms): 16 s (1,152 k-points) and 31 s (2,475 k-points) on 16 vCPUs (AMD EPYC)."]}}